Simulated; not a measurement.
{"formula": "K2ZrI6", "space_group": "R-3", "property": "refractive index and optical absorption", "method": {"name": "r²SCAN with spin–orbit coupling, by independent particles, with the shift that would give HSE06's gap without the coupling, and without excitons, local fields or phonons", "program": "dft", "known_error": "In our tests it missed 15 measured gaps of compounds of Tl, Pb or Bi by 0.4 eV on average, mostly too low, and eight refractive indices were 4% too high."}, "notes": ["Each transition is smeared by 0.1 eV, which limits how well an onset is placed.", "The onsets share the error of HSE06's gap. In our tests on 150 semiconductors to which it gave 1 to 4 eV, HSE06 missed the measured gap by 0.3 eV on average, and was up to about 1 eV too narrow in ionic ones.", "The remaining notes are on the crystal's structure and ground state.", "The gap of a halide in r²SCAN+rVV10 is typically 25 to 35% too narrow, by our tests.", "With spin–orbit coupling a gap in r²SCAN+rVV10 is usually too narrow, so it needn't be nearer the real one than the gap without."], "caution": "The crystal's structure or ground state is in some doubt; see the notes after the results.", "structure": {"cell": {"a": 8.135, "c": 19.337}, "sites": [["K", "6c", 0, 0, 0.2691], ["Zr", "3a", 0, 0, 0], ["I", "18f", 0.0892, 0.3231, 0.0849]], "relaxed_in": "r²SCAN+rVV10", "starting_structure": "a calculated one, made by putting other elements into a structure from the Materials Project or the Crystallography Open Database and relaxing it with the learned potential PET-OMat"}, "values": {"refractive_index_at_long_wavelengths": 2.13, "electronic_permittivity": 4.55, "refractive_index_at_589_nm": 2.37, "refractive_index_at_589_nm_by_polarisation": {"across c": 2.35, "along c": 2.42}, "birefringence_at_long_wavelengths": 0.023, "birefringence_at_589_nm": 0.073, "abbe_number": null, "onset_of_direct_absorption_at_1_per_μm_eV": 2.49, "onset_above_band_gap_eV": 0.05, "onset_of_direct_absorption_at_10_per_μm_eV": 2.68, "direct_absorption_at_589_nm_per_μm": 0, "efficiency_of_an_ideal_solar_cell_0.5_μm_thick_by_direct_absorption_percent": 12.7}, "ground_state": {"method": "r²SCAN+rVV10", "program": "dft", "energy_above_hull_meV_per_atom": 19, "magnetic_order": "none"}, "notes_on_the_results": {"notes": ["Every transition is moved up by 0.57 eV, which without the coupling would make the least direct gap 2.73 eV, as in HSE06. The coupling narrows r²SCAN's least direct gap by 0.29 eV, to 1.87 eV, which the shift makes 2.44 eV. It narrows r²SCAN's band gap by 0.26 eV, and the same change turns the 2.69 eV in HSE06 into 2.44 eV.", "The polarisations' onsets lie close together: their spread, from where one reaches 1 per μm to where all do, is 0.03 eV.", "Up to 9 eV, the mean ε₂, smoothed by 0.1 eV, has peaks of 4.1 at 2.9 eV, 3.9 at 5.1 eV and 5.6 at 8.0 eV.", "The mean index rises by 0.4648 from 656 to 486 nm, for an Abbe number of 3.0, which doesn't count, since the crystal absorbs at or near those wavelengths.", "Sunlight (AM1.5G) offers 7.0 mA/cm² above the band gap of 2.44 eV, of which a film 500 nm thick on a mirror, with no reflection at its front, absorbs 6.5. With only the radiative loss of a perfect absorber with that gap, a film's efficiency would be 12.7%.", "Without the coupling, by the same functional and shift, absorption would reach 1 per μm at 2.73 eV, which is 0.04 eV above its band gap of 2.69 eV; the index at 589 nm would be 2.33; a film's efficiency would be 8.0%.", "The remaining notes are on the crystal's structure and ground state.", "The crystal's relaxation moved far from the starting structure.", "The crystal's strongest bonds, judged by their lengths, formed layers before its relaxation, and now form a three-dimensional network.", "The crystal lies 19 meV per atom above another structure of this formula, one from Alexandria in space group P2_1/c."]}, "run_times": {"this_property": ["r²SCAN single point, 2 runs (9 atoms): 8 s (3×3×3 k-mesh) and 11 s (5×5×5 k-mesh) on 4 vCPUs.", "r²SCAN single point with band energies, 3 runs (9 atoms, 3×3×3 k-mesh): from 9 s (bands at 15 k-points) to 34 s (bands at 47 k-points) on 4 vCPUs, summing to 53 s.", "HSE06 single point with band energies (9 atoms, 3×3×3 k-mesh, bands at 4 k-points): 24 s on 16 vCPUs (AMD EPYC).", "r²SCAN+SOC single point with band energies (9 atoms, 3×3×3 k-mesh, with a search for the band edges over many further k-points): 7 s on 16 vCPUs (Intel Xeon).", "r²SCAN+SOC single point with independent-particle optics (9 atoms, 50 k-points, 1,350-point k-mesh for the optics, 266 bands): 8.3 min on 16 vCPUs (Intel Xeon).", "r²SCAN single point with independent-particle optics (9 atoms, 50 k-points, 1,350-point k-mesh for the optics, 133 bands): 38 s on 16 vCPUs (AMD EPYC).", "r²SCAN single point with independent-particle optics (9 atoms, 4×4×4 k-mesh, 133 bands, k·p interpolation between the k-points): 71 s on 4 vCPUs (Intel Xeon).", "Together these used 2.7 vCPU-hours."]}}